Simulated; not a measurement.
{"formula": "TbOsGa3", "space_group": "Pm-3m", "property": "electric field gradients and quadrupole couplings", "method": {"name": "r²SCAN", "program": "our DFT code", "known_error": "These runs use's own PAW data, which differ from the ground state's."}, "notes": ["The gradients are for atoms at rest. Vzz is the tensor's principal value of largest size. A coupling is the size of eQVzz/h, for the isotope's tabulated quadrupole moment Q (Stone, IAEA, INDC(NDS)-0833, 2021). A site's number counts its element's sites in the structure's order.", "Spin–orbit coupling is left out, which can move the gradients at and beside Os. In our tests it moved some heavy elements' by next to nothing, and Bi's in Bi₂Se₃ by over half.", "We haven't compared a gradient at Os with measurement, so the known error doesn't cover it.", "In our tests on five metals of lanthanides with 4f in the core, each relaxed in both codes, our DFT code's and VASP's gradients at atoms other than the lanthanide and Pt differed by up to a quarter, and small ones and their asymmetries by more.", "Any hyperfine field from the 4f moments of Tb is left out.", "The remaining notes are on the crystal's structure and ground state.", "Tb is calculated as trivalent, with its 4f electrons held in the core, so their moment and levels are left out. Its PAW file is pslibrary's, regenerated with an added f projector that was set by agreement with VASP.", "The ground state's values with spin–orbit coupling are our DFT code's without it, plus the changes that VASP finds in r²SCAN, since our DFT code can't add it with our PAW files that hold 4f electrons in the core."], "caution": "Some of these results are doubtful; see the notes after them.", "values": {"sites": {"Tb": {"Vzz_1e21_V_per_m2": null}, "Os": {"Vzz_1e21_V_per_m2": 2.56, "asymmetry": 0.0, "Vzz_axis": "along ⟨100⟩", "isotope": "189Os", "quadrupole_coupling_size_MHz": 53.3, "highest_NQR_line_MHz": 26.6}, "Ga1": {"Vzz_1e21_V_per_m2": 0.0}, "Ga2": {"Vzz_1e21_V_per_m2": 12.1, "asymmetry": 0.0, "isotope": "69Ga", "quadrupole_coupling_size_MHz": 50.0, "highest_NQR_line_MHz": 25.0}}}, "structure": {"cell": {"a": 6.395}, "sites": [["Tb", "3c", 0, 0.5, 0.5], ["Os", "3d", 0.5, 0, 0], ["Ga", "1b", 0.5, 0.5, 0.5], ["Ga", "8g", 0.2089, 0.2089, 0.2089]], "relaxed_in": "r²SCAN", "starting_structure": "a measured one from the Crystallography Open Database"}, "ground_state": {"method": "r²SCAN", "program": "our DFT code", "energy_above_hull_meV_per_atom": 8, "magnetic_order_without_4f_moments": "none"}, "notes_on_the_results": {"notes": ["In 10²¹ V/m², Vzz comes out as +19.2 (asymmetry 0.00) at Tb. That isn't given as a value, since the 4f electrons are frozen as a round shell, which leaves out their own gradient.", "At Os, a coarser mesh of k-points changes the gradient by 10%.", "Among the atoms of Os, Vzz lies along 3 different directions.", "By Löwdin's projections in our DFT code, Os's d orbitals hold 7.17 electrons, and dxy + dx²−y² − (dxz + dyz)/2 − dz² is +0.07, with z along the axis of Vzz. These counts move charge from anions to cations, so they compare only between sites with like neighbours, and to about 0.03 electron. A positive imbalance makes Vzz more positive, but uneven p orbitals, which aren't counted, often outweigh it.", "At Ga2, a coarser mesh of k-points may change the gradient by up to a quarter, or by 0.04 × 10²¹ V/m² where it is small."]}, "run_times": {"this_property": ["Our DFT code, r²SCAN single point with electric field gradients (15 atoms, 686 k-points): 18 s on 4 vCPUs (Intel Xeon).", "Our DFT code, r²SCAN single point with electric field gradients on a coarser k-mesh as a check (15 atoms, 500 k-points): 18 s on 4 vCPUs (Intel Xeon).", "Our DFT code, r²SCAN single point (15 atoms, 500 k-points): 25 s on 4 vCPUs (AMD EPYC).", "Together these used 4.1 vCPU-minutes."]}}